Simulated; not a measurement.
{"formula": "BaCd(SeO4)2", "space_group": "R-3", "property": "electric field gradients and quadrupole couplings", "method": {"name": "r²SCAN", "program": "dft", "known_error": "In our tests on 74 crystals, 83 quadrupole couplings of various elements lay typically 10% from the measured ones, and within 25% four times in five, though small ones can be far off."}, "notes": ["The gradients are for atoms at rest. Vzz is the tensor's principal value of largest size. A coupling is the size of eQVzz/h, for the isotope's tabulated quadrupole moment Q (Stone, IAEA, INDC(NDS)-0833, 2021). A site's number counts its element's sites in the structure's order.", "The remaining notes are on the crystal's structure and ground state.", "The gap in r²SCAN is typically 20 to 30% too narrow, by our tests."], "values": {"sites": {"Ba": {"Vzz_1e21_V_per_m2": 0.59, "asymmetry": 0.0, "isotope": "137Ba", "quadrupole_coupling_size_MHz": 3.37, "highest_NQR_line_MHz": 1.68}, "Cd": {"Vzz_1e21_V_per_m2": -1.71, "asymmetry": 0.0}, "Se": {"Vzz_1e21_V_per_m2": -0.85, "asymmetry": 0.0}, "O1": {"Vzz_1e21_V_per_m2": 16.5, "asymmetry": 0.0, "Vzz_axis": "along c (towards a neighbouring Se)", "isotope": "17O", "quadrupole_coupling_size_MHz": 10.2, "highest_NQR_line_MHz": 3.07}, "O2": {"Vzz_1e21_V_per_m2": 17.0, "asymmetry": 0.25, "Vzz_axis": "towards a neighbouring Se", "isotope": "17O", "quadrupole_coupling_size_MHz": 10.5, "highest_NQR_line_MHz": 3.12}}}, "structure": {"cell": {"a": 5.166, "c": 22.858}, "sites": [["Ba", "3a", 0, 0, 0], ["Cd", "3b", 0, 0, 0.5], ["Se", "6c", 0, 0, 0.2477], ["O", "6c", 0, 0, 0.3198], ["O", "18f", 0.0139, 0.3121, 0.7734]], "relaxed_in": "r²SCAN", "starting_structure": "a calculated one from the Alexandria database"}, "ground_state": {"method": "r²SCAN", "program": "dft", "energy_above_hull_meV_per_atom": 21, "magnetic_order": "none"}, "notes_on_the_results": {"notes": ["By Löwdin's projections, O1's p orbital along the axis of Vzz holds 1.37 electrons, and the two across it 1.78 each on average; O2's p orbital along the axis of Vzz holds 1.38 electrons, and the two across it 1.81 each on average. These counts move charge from anions to cations, so they compare only between sites with like neighbours, and to about 0.03 electron. In our tests such counts followed large changes of a gradient, but not always those of about 10%."]}, "run_times": {"this_property": ["r²SCAN single point with electric field gradients (12 atoms, 196 k-points): 16 s on 4 vCPUs (Intel Xeon).", "r²SCAN single point (12 atoms, 196 k-points): 20 s on 4 vCPUs (Intel Xeon).", "Together these used 2.4 vCPU-minutes."]}}